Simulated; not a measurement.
{"formula": "MgRuB", "space_group": "Cmcm", "property": "optical response and colour of a metal", "method": {"name": "r²SCAN", "program": "dft", "known_error": "In our tests on 21 metals, its reflectance near 633 nm missed the measured one by 4 percentage points in the median, but by 19 to 28 in copper, TiN and AuAl₂, and in an earlier test by 38 in VN."}, "notes": ["The spectrum is that of independent particles, without local fields or spin–orbit coupling. The free electrons' damping isn't calculated, but taken as 0.1 eV. The transitions between bands are smeared by 0.1 eV, and their lifetimes, which would smooth peaks and dips, are left out.", "A reflectance is a flat surface's at normal incidence, and the colour is that of its mirror reflection in daylight. They and ε are means over polarisations. The film is free-standing and has that mean ε, and the sunlight is AM1.5G. The sphere is far smaller than the wavelength, and a value for a range is a mean over photon energy. The dip is the lowest clear local minimum from 390 to 750 nm, and its place is only rough.", "The lowest plasmon is taken as the first energy at which ε₁ rises through zero with an ε₂ under 2, or under 5 if that zero is sharp. The strongest peak of energy loss can lie far higher. Over 8 eV ε₁ often grazes zero, so the plasmon can be many eV wide, and another zero could have counted. Its energy hasn't been tested against measurement."], "caution": "The crystal's structure or ground state is in some doubt; see the notes after the results.", "values": {"unscreened_plasma_energy_of_free_electrons_eV": 4.75, "least_unscreened_plasma_energy_over_polarisations_eV": 4.41, "polarisation_of_plasmon_and_onset": "along b", "lowest_plasmon_eV": 13.62, "interband_onset_eV": null, "reflectance_percent": {"450 nm": 39, "550 nm": 36, "633 nm": 33, "650 nm": 33}, "permittivity_at_633_nm": {"ε1": 5.9, "ε2": 8.5}, "dip_in_reflectance": {"wavelength_nm": 650, "reflectance_percent": 33}, "interband_ε2": {"0.5 eV": 11, "0.75 eV": 8.5, "1 eV": 9.5, "1.25 eV": 8.4, "1.5 eV": 8.6, "2 eV": 8.3, "3 eV": 9.7, "5 eV": 9.8}, "colour_CIELAB": {"L*": 66, "a*": -1, "b*": -4, "C*": 4}, "sunlight_absorbed_by_an_opaque_piece_percent": 55, "daylight_through_a_10_nm_film_percent": 42, "width_of_hyperbolic_range_eV": 0.0, "absorption_of_a_small_sphere_in_water_um2_per_um3": {"400 to 700 nm": 14, "700 to 1350 nm": 11}, "mean_interband_ε2_from_800_to_2500_nm": 9.0}, "structure": {"cell": {"a": 2.988, "b": 9.057, "c": 5.725}, "sites": [["Mg", "4c", 0, 0.2819, 0.25], ["Ru", "4a", 0, 0, 0], ["B", "4c", 0, 0.5534, 0.25]], "relaxed_in": "r²SCAN", "starting_structure": "a calculated one from the Alexandria database"}, "ground_state": {"method": "r²SCAN", "program": "dft", "energy_above_hull_meV_per_atom": 54, "magnetic_order": "none"}, "notes_on_the_results": {"notes": ["The free electrons' plasma energy is 4.75 eV (4.6 along a, 5.2 along b and 4.4 along c). The plasmon is given for light polarised along b, where the crystal conducts best. That polarisation's ε₁ first rises through zero at 1.41 eV, but with an ε₂ of 6.5 that is too damped to count as a plasmon. The lowest zero that is sharp, or has little loss, is the plasmon at 13.62 eV.", "Up to 8 eV, the mean ε₂ of the transitions between bands has local peaks of 11 at 0.6 eV and 13 at 4.1 eV. For light polarised along b, the ε₂ of the transitions between bands is already over 1 at 0.3 eV, the lowest energy that is looked at, so no onset is given. A clear window, in which it stays under 1 just above the plasmon, is looked for only where the plasmon lies under 5 eV.", "At 633 nm, depending on the polarisation, it reflects 31% along a, 34% along b and 35% along c, a contrast of 5 points by the unrounded values.", "Between 0.5 and 5 eV, a small sphere of it in water absorbs with its most prominent peak at 1.30 eV, where its cross-section for each volume is 15 μm² per μm³ and ε is −3.1 + 5.9i for the polarisation that absorbs most. By 5 eV that cross-section has risen further, to 41. The sphere's plasmon needs ε₁ near −3.5 and a small ε₂.", "From 5.64 eV to 7.01 eV, ε₁ is negative for one polarisation and positive for another, and that is the widest of several such stretches. But to count as hyperbolic it has to be larger in size than ε₂ in both, and no such range is 0.05 eV wide. Within that stretch it comes nearest at 6.60 eV, where ε is −1.3 + 7.3i along a, 1.6 + 5.4i along b and −5.5 + 9.2i along c.", "The remaining notes are on the crystal's structure and ground state.", "Another structure of this formula, one from Alexandria in space group Fddd, lies 31 meV per atom below the crystal."]}, "run_times": {"this_property": ["r²SCAN single point with independent-particle optics (6 atoms, 750 k-points, 66 bands, k·p interpolation between the k-points): 66 s on 4 vCPUs (AMD EPYC)."]}}